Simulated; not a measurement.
{"formula": "CuFeSe2", "space_group": "P-42m", "property": "relaxed structure and ground state", "method": {"name": "r²SCAN+rVV10", "program": "dft", "in_general": "The crystal is relaxed with density functional theory in a plane-wave PAW code, using r²SCAN+rVV10, with spin. That is r²SCAN, a meta-GGA functional, with the nonlocal rVV10 term for dispersion forces. DFT starts from a learned potential's guess (PET-MAD or PET-OMat) where that lies near the starting structure, and from the starting structure too where the guess goes far. A few collinear magnetic orders are tried wherever a moment survives, and the relaxation keeps the starting symmetry unless such an order lowers it. All this is at 0 K, for perfectly ordered crystals, without zero-point energy, spin–orbit coupling or a Hubbard U.", "caveats": ["X-rays barely tell Cu from Fe. Here Fe is on two sites in equal numbers, as Mössbauer spectra show. The structure was published in P-42c, but lies within 0.1 Å of one in P-42m with half the cell."]}, "values": {"volume_Å3_per_atom": 20.83, "density_g_per_cm3": 5.53, "formation_energy_eV_per_atom": -0.363, "cohesive_energy_eV_per_atom": 3.98, "band_gap_eV": 0.57, "least_direct_gap_eV": 0.82, "magnetic_order": "antiferromagnetic", "net_spin_moment_μB_per_formula_unit": 0.0, "largest_atomic_spin_moment_μB": 3.25}, "structure": {"cell": {"a": 5.479, "c": 5.55}, "sites": [["Cu", "2e", 0.5, 0, 0], ["Fe", "1a", 0, 0, 0], ["Fe", "1c", 0, 0, 0.5], ["Se", "4n", 0.2506, 0.2506, 0.2563]], "relaxed_in": "r²SCAN+rVV10", "starting_structure": "a guess, made by exchanging Cu and Fe in an entry of the Crystallography Open Database", "before_relaxation": {"space_group": "P-42c", "cell": {"a": 5.53, "c": 11.049}, "sites": [["Fe", "2a", 0, 0, 0.25], ["Fe", "2e", 0, 0, 0], ["Cu", "4m", 0, 0.5, 0.0001], ["Se", "8n", 0.2487, 0.2597, 0.1254]]}}, "notes_on_the_results": {"notes": ["Relaxed CuFeSe₂: space group P-42m, 8 atoms in the primitive cell, 20.83 Å³ per atom, 5.53 g/cm³", "The crystal began in space group P-42c with 16 atoms in the primitive cell, and ended within 0.03 Å of this higher symmetry.", "Neighbours: Cu has 4 Se at 2.40 Å and 2 Fe at 2.74 Å [CuSe₄ tetrahedron]. Fe1 has 4 Se at 2.41 Å, 4 Cu at 2.74 Å and 2 Fe at 2.78 Å [FeSe₄ tetrahedron]. Fe2 has 4 Se at 2.37 Å and 2 Fe at 2.78 Å [FeSe₄ tetrahedron]. Se has 2 Fe at 2.37 and 2.41 Å and 2 Cu at 2.40 Å. The shortest Cu–Cu distance is 3.87 Å.", "DFT ends in this structure both from the starting structure and from a learned potential's guess.", "Formation energy: −0.363 eV per atom, from fcc Cu (space group Fm-3m), ferromagnetic bcc Fe (space group Im-3m) and trigonal Se (space group P3_121).", "Magnetism: antiferromagnetic, with no net moment. Spins are opposed in all of the Fe1–Fe2 pairs at 2.78 Å. The spins form alternating (102) layers, 2.5 Å apart. The moments within atomic spheres, whose radii are about 0.4 of each atom's shortest bond and so grow with it, are Fe2 ±3.25; Fe1 ±3.16; Cu ±0.05 and 0.00 μB.", "This is the lowest state found from 16 collinear starts. On the structure relaxed from parallel spins, rougher runs with fewer k-points give the states these energies in meV per Fe, by the share of pairs that are opposed: this order (all of Fe1–Fe2 at 2.68 Å, none of Fe2–Fe2 at 5.35 Å and half at 5.51 Å), −282; all of Fe1–Fe2 at 2.68 Å, none of Fe2–Fe2 at 5.35 Å and all at 5.51 Å, −277; all of Fe1–Fe2 at 2.68 Å, none of Fe2–Fe2 at 5.35 Å and none at 5.51 Å, −277; parallel, 0. With each relaxed and with the full k-points, this state lies 353 meV per Fe below parallel spins. The list leaves out further states, from −139 up. In the list, the state at 0 is a metal.", "Band gap (r²SCAN+rVV10): 0.57 eV, indirect. The least direct gap is 0.82 eV. That is in the zone of the magnetic cell, which is twice as large as the crystal's primitive cell and folds its bands."]}, "run_times": {"this_calculation": ["The learned potential PET-OMat, first guess at the structure, which DFT may not use (16 atoms): 8 s on 4 vCPUs (Intel Xeon).", "r²SCAN+rVV10 single point, 4 runs (16 atoms): from 23 s (100 k-points, light settings) to 29 s (75 k-points, spin-polarised, light settings) on 4 vCPUs (AMD EPYC), summing to 1.7 min.", "r²SCAN+rVV10 single point, 20 runs (spin-polarised): from 8 s (16 atoms, 100 k-points, light settings) to 84 s (32 atoms, 64 k-points, light settings) on 16 vCPUs, summing to 10 min.", "r²SCAN+rVV10 relaxation, 8 runs: from 26 s (16 atoms, 128 k-points, spin-polarised, 2 steps) to 3.6 min (32 atoms, 64 k-points, spin-polarised, 2 steps) on 16 vCPUs, summing to 11 min.", "r²SCAN+rVV10 single point with band energies, 2 runs (16 atoms, 144 k-points, spin-polarised): 31 s (bands at 11 k-points) and 2.5 min (bands at 108 k-points) on 16 vCPUs.", "Together these used 6.6 vCPU-hours."]}}